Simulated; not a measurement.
{"formula": "CaAuSi", "space_group": "Imm2", "property": "surface energy and work function", "of": {"face": "(0 0 1)", "terminations": ["half a plane of Ca, with 2 Au at 0.96 Å beneath it as cut", "half a plane of Ca, with Ca at 0.58 Å and 2 Si at 1.58 Å beneath it as cut"]}, "method": {"name": "r²SCAN on a slab", "program": "dft", "known_error": "In our r²SCAN tests, work functions were 0.2 eV too low on average and up to 0.7 (37 faces of 16 crystals), and five elements' mean surface energies within 21% of measurement; compounds' are untested."}, "notes": ["The surface stress is rough: in our test on one face of a metal, it went from 0.8 to 1.9 N/m with the mesh and the thickness.", "The cut leaves half of one plane on each side, and a face that ends in a whole plane can have very different values.", "The cut breaks 22.2 Ca–Au (3.12 to 3.26 Å), 15.9 Ca–Si (3.01 to 3.19 Å), 6.4 Au–Si (2.63 Å) and 3.2 Ca–Ca (3.59 Å) bonds per nm², for the two new faces together.", "The slab's two sides differ, so its energy and stress are their means, and any pair of numbers is in the order of the terminations.", "The slab is bare and stoichiometric. A learned potential (PET-OMat) chose its cut and starting positions, from which r²SCAN relaxed it, with its middle held. A reconstruction may have been missed, and no other thickness was tried.", "The values leave out spin–orbit coupling."], "structure": {"cell": {"a": 4.445, "b": 7.085, "c": 7.632}, "sites": [["Ca", "2a", 0, 0, 0], ["Ca", "2b", 0, 0.5, 0.0755], ["Au", "4d", 0, 0.2221, 0.3745], ["Si", "4d", 0, 0.3207, 0.7071]], "relaxed_in": "r²SCAN", "starting_structure": "a calculated one from the Open Quantum Materials Database", "slab": {"atoms": 48, "thickness_A": 15.3, "surface_cell": {"a": 4.44, "b": 14.17, "gamma": 90.0}}}, "values": {"mean_surface_energy_J_per_m2": 1.19, "work_function_eV": [3.32, 2.55], "mean_tensile_surface_stress_averaged_over_directions_N_per_m": 0.5, "outer_atoms_move_out_from_slab_middle_A": [{"Ca": -0.06}, {"Ca": -0.15}]}, "ground_state": {"method": "r²SCAN", "program": "dft", "energy_above_hull_meV_per_atom": 0, "magnetic_order": "none"}, "notes_on_the_results": {"notes": ["Another cut of this face gives 1.15 J/m², as the mean of its two sides."]}, "run_times": {"this_property": ["The learned potential PET-OMat, first guess at the structure, which DFT may not use (6 atoms): 11 s on 4 vCPUs (Intel Xeon).", "The learned potential PET-OMat, screening and relaxations of candidate slabs, 3 runs (at most 112 atoms): from 39 s (1 face) to 1.8 min (12 faces) on 16 vCPUs, summing to 3.1 min.", "r²SCAN relaxation in a fixed cell, 5 runs (cell with vacuum): from 24 s (24 atoms, 49 k-points, 4 steps) to 5.0 min (48 atoms, 28 k-points, 5 steps) on 16 vCPUs, summing to 7.9 min.", "r²SCAN single point, 10 runs: from 18 s (6 atoms, 13×13×13 k-mesh) to 2.9 min (48 atoms, 50 k-points, cell with vacuum) on 16 vCPUs, summing to 9.6 min.", "Together these used 5.5 vCPU-hours.", "These runs were for 5 cuts of its faces together."]}}